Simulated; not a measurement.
{"formula": "Ca2BiF", "space_group": "P2_1/c", "property": "point defect", "of": {"defect": "Te on Bi's site"}, "method": {"name": "r²SCAN+rVV10 supercell at one k-point, searched from several starting structures in PBEsol, corrected for its size, and set against HSE06's band edges", "program": "VASP 6.6.1, with our DFT code for the band edges and the permittivity, and pydefect 0.10.1 for the correction"}, "notes": ["Charges from +1 to −1 were calculated, in a supercell of 48 atoms whose images lie 9.7 Å apart. There, at one mean-value k-point, away from Γ, VASP relaxed ten defect structures with PBEsol, and then, with r²SCAN+rVV10, the best at each charge that the defect held. A relaxation stops, often at its first step in the second functional, once it is predicted to gain under 4 meV more in the first or 8 meV in the second, and that gain is counted. One that runs out of steps may have up to 50 meV left. The size correction (after Kumagai and Oba) uses a static permittivity of 13 to 29 by axis.", "Only the nearest neighbours are listed, so longer bonds may be left out.", "The remaining notes are on the crystal's structure and ground state.", "Without spin–orbit coupling, the gap in r²SCAN+rVV10 of a compound of Pb, Bi or Po can be far wider than the real one, as it is in PbTe and Bi₂Te₃.", "With spin–orbit coupling a gap in r²SCAN+rVV10 is usually too narrow, so it needn't be nearer the real one than the gap without."], "caution": "Some of these results are doubtful; see the notes after them.", "structure": {"cell": {"a": 9.001, "b": 6.67, "c": 7.064, "beta": 101.91}, "sites": [["Ca", "4e", 0.0428, 0.2398, 0.3807], ["Ca", "4e", 0.3574, 0.5064, 0.2185], ["Bi", "4e", 0.2821, 0.5113, 0.688], ["F", "4e", 0.0993, 0.0449, 0.6561]], "relaxed_in": "r²SCAN+rVV10", "starting_structure": "a calculated one from the Alexandria database"}, "values": {"host_band_gap_eV": 1.56, "stable_charges": [1, 0], "further_charges_may_be_stable": true, "transition_levels": [{"charges": "+1/0", "above_valence_band_eV": null, "below_conduction_band_eV": null}], "formation_energy_with_fermi_level_at_valence_band_top_eV": {"+1": -0.55, "0": null}, "formation_energy_with_fermi_level_in_mid_gap_eV": 0.23, "growth_for_these_energies": {"favours_the_defect": "most", "chemical_potentials_from_elements_at_0_K_eV": {"Te": -3.35, "Bi": -1.96}, "in_equilibrium_with": ["the phases into which the crystal would decompose, in its place", "solid CaF₂ from the Materials Project", "solid Ca₅Bi₃F (structure by analogy)", "solid Ca₅Bi₃ from the Materials Project", "solid CaTe from the Materials Project"]}}, "ground_state": {"method": "r²SCAN+rVV10", "program": "our DFT code", "energy_above_hull_meV_per_atom": 18, "magnetic_order": "none"}, "notes_on_the_results": {"notes": ["Aligned by the mean electrostatic potential, HSE06's valence-band top lies 0.11 eV below r²SCAN+rVV10's, and its conduction-band bottom level with r²SCAN+rVV10's, whose gap is 1.45 eV with the supercell's settings. These values leave out spin–orbit coupling, which narrows the ground state's gap by 0.42 eV. Unless it is said below, a deep level stays put while those edges move, so its depth changes by that edge's shift.", "The level (+1/0) isn't settled: at a charge of 0, the search for a trapped electron found only one that has at most a quarter of its orbital on any one atom, and whose depth this method can't give. It isn't known whether the defect can turn negative.", "At a charge of +1, it has 7 Ca at 3.22 to 3.66 Å and 4 F at 3.45 to 3.84 Å, where Bi had 8 Ca at 3.18 to 3.67 Å and 4 F at 3.50 to 3.91 Å (of which 1 Ca is now 3.95 Å away).", "These energies put the crystal 18 meV per atom above its competing phases of other formulas, which is within the functional's error, so it is taken as level with them, which narrows the chemical potentials' range or fixes them.", "At a charge of −1 the extra electrons spread widely from each of the search's usual starting structures that settled in PBEsol, whose conduction band lies too low. So four distorted starting structures were relaxed again at a k-point where that band lies 0.15 eV higher. None gave a settled structure with those electrons localised in the gap. A DX centre isn't ruled out.", "These further numbers aren't settled. A state at a charge of 0 isn't counted, since a carrier might trap itself more deeply. If it is counted, then by r²SCAN+rVV10's own states, at +1, 0 and −1, (+1/0) lies 0.01 eV below the conduction-band bottom. At a charge of 0 the search for a trapped electron found one that is bound by 0.15 eV, but only 25% of it lies on its leading atom. The distortion that traps the electron costs 0.76 eV, so that its light would peak at 0.66 eV.", "These numbers aren't settled, and are only for information. With the Fermi level at the valence-band top, the formation energy came out at 0.99 eV or less at a charge of 0. A bound isn't a run's energy, but that of the next charge with a weakly bound carrier added.", "With the Fermi level at the valence-band top, the formation energy is 3.02 eV at a charge of −1. By these runs that charge is never stable, and in a larger cell the defect may not keep it.", "F₂ is taken as no richer than at 1000 K and 1 bar, and all else is at 0 K. With the Fermi level less than 0.55 eV above the valence-band top its energy is below zero, so it would form until it had pushed the Fermi level back."], "on_the_method": {"known_error": "Twenty donors' levels were 0.15 eV from measured ones on average, but the seven deeper than 0.1 eV were 0.4 off and the worst 1.4; formation energies were 0.5 eV off for Schottky and Frenkel pairs, nearly all in halides, and a like calculation of neutral oxygen vacancies was 0.8 eV off."}}, "run_times": {"this_property": ["Our DFT code, r²SCAN single point (16 atoms, 24 k-points): 14 s on 4 vCPUs (AMD EPYC).", "Our DFT code, r²SCAN single point (16 atoms, 90 k-points): 11 s on 16 vCPUs (AMD EPYC).", "Our DFT code, r²SCAN single point with band energies (16 atoms, 24 k-points, bands at 74 k-points): 17 s on 16 vCPUs (AMD EPYC).", "Our DFT code, r²SCAN single point with band energies, 3 runs (16 atoms): from 17 s (24 k-points, bands at 10 k-points) to 24 s (24 k-points, bands at 22 k-points) on 4 vCPUs (AMD EPYC), summing to 62 s.", "Our DFT code, HSE06 single point with band energies (16 atoms, 40 k-points, bands at 2 k-points): 2.1 min on 32 vCPUs (AMD EPYC).", "Our DFT code, r²SCAN DFPT Γ-point phonons, permittivity and Born charges with their ground state (16 atoms, 36 k-points, 100-point k-mesh for the density and further k-points of its own for the field's response): 2.0 min on 16 vCPUs (AMD EPYC).", "pydefect, finite-size charge corrections, 14 runs: 2 to 3 s each on 4 vCPUs (AMD EPYC), summing to 30 s.", "Its runs, timed or not, include those on the perfect crystal, and any on an element, but not those behind its hull of competing phases."]}}